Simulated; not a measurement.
{"formula": "La11Mn4Ge6", "space_group": "C2/m", "property": "relaxed structure and formation energy", "method": {"name": "r²SCAN", "program": "dft", "known_error": "On magnetic metals in our tests, it missed measured formation enthalpies by 0.08 eV per atom and volumes by 2% on average. Its competing phases and elements may have used any of our builds. Put on one zero, their energies agreed within 0.13 meV per atom in nine of ten, but about one magnetic run in fifty ended in another state."}, "notes": ["The hull is built from a list of measured and predicted phases of these elements, in the same method. Most of those were relaxed by a learned potential and then loosely by DFT, which in a few left the potential's cell as it was.", "In our tests the cohesive energies of 22 transition metals missed by 0.4 eV per atom on average, and a compound carries its elements' errors in proportion.", "The states at the Fermi level are averaged over about 0.1 eV.", "A label such as La1 counts that element's sites, in the structure's order.", "The formation energy is relative to double hcp La, antiferromagnetic δ-Mn (lower in r²SCAN than its usual form) and diamond Ge.", "Our list of phases has no other structure of this formula, so none was compared.", "r²SCAN can give a metal moments that are too large, or that the real one lacks, and can choose the wrong order."], "structure": {"cell": {"a": 19.047, "b": 4.448, "c": 14.419, "beta": 106.14}, "sites": [["La", "2a", 0, 0, 0], ["La", "4i", 0.0948, 0, 0.2771], ["La", "4i", 0.1322, 0, 0.8379], ["La", "4i", 0.2226, 0, 0.6071], ["La", "4i", 0.3481, 0, 0.8976], ["La", "4i", 0.4513, 0, 0.3721], ["Mn", "4i", 0.0635, 0, 0.4755], ["Mn", "4i", 0.245, 0, 0.0449], ["Ge", "4i", 0.2624, 0, 0.2308], ["Ge", "4i", 0.3692, 0, 0.5465], ["Ge", "4i", 0.4871, 0, 0.1502]], "relaxed_in": "r²SCAN", "before_relaxation": {"source": "a guess, made by putting other elements into another crystal's structure, and relaxing or resizing it with learned potentials", "space_group": "C2/m", "cell": {"a": 18.972, "b": 4.462, "c": 14.361, "beta": 106.3}, "sites": [["La", "2a", 0, 0, 0], ["La", "4i", 0.0942, 0, 0.2767], ["La", "4i", 0.1355, 0, 0.8418], ["La", "4i", 0.2237, 0, 0.6048], ["La", "4i", 0.3466, 0, 0.8966], ["La", "4i", 0.4459, 0, 0.3645], ["Mn", "4i", 0.0607, 0, 0.476], ["Mn", "4i", 0.2476, 0, 0.0499], ["Ge", "4i", 0.2627, 0, 0.2359], ["Ge", "4i", 0.3725, 0, 0.5495], ["Ge", "4i", 0.4855, 0, 0.1492]]}}, "values": {"formation_energy_eV_per_atom": -0.624, "energy_above_hull_meV_per_atom": 35, "cohesive_energy_eV_per_atom": 4.41, "band_gap_eV": 0.0, "states_at_fermi_level_per_eV_per_atom": 0.41, "unenhanced_sommerfeld_coefficient_mJ_per_K2_per_mol_of_atoms": 0.97, "density_g_per_cm3": 6.18, "volume_Å3_per_atom": 27.94, "magnetic_order": "antiferromagnetic", "kind_of_order_is_decided_in_this_method": true, "net_moment_μB_per_formula_unit": 0.0, "dimensions_of_bonding": 3, "is_polar": false, "nearest_neighbours_Å": {"Mn–Ge": 2.61, "Mn–Mn": 2.61, "La–Mn": 3.08, "La–Ge": 3.15}, "neighbours": {"La1": "4 Ge at 3.16 Å and 8 La (4 at 3.62, 2 at 3.88 and 2 at 3.90 Å)", "La2": "1 Mn at 3.08 Å, 5 Ge (2 at 3.23, 2 at 3.30 and 1 at 3.44 Å) and 3 La (2 at 3.74 and 1 at 3.90 Å)", "La3": "3 Mn (1 at 3.16 and 2 at 3.33 Å), 4 Ge (2 at 3.22 and 2 at 3.33 Å) and 4 La (2 at 3.74, 1 at 3.88 and 1 at 3.96 Å)", "La4": "1 Mn at 3.10 Å and 5 Ge (1 at 3.15, 2 at 3.18 and 2 at 3.28 Å)", "La5": "3 Mn (2 at 3.10 and 1 at 3.27 Å), 4 Ge (2 at 3.26, 1 at 3.40 and 1 at 3.86 Å) and 5 La (2 at 3.62, 2 at 3.74 and 1 at 3.96 Å)", "La6": "4 Mn (2 at 3.16 and 2 at 3.19 Å), 4 Ge at 3.29 to 3.61 Å and 3 La (1 at 3.64 and 2 at 3.74 Å)", "Mn1": "2 Ge at 2.63 Å, 1 Mn at 2.70 Å and 6 La at 3.08 to 3.19 Å", "Mn2": "2 Mn at 2.61 Å, 1 Ge at 2.61 Å and 6 La at 3.10 to 3.33 Å", "Ge1": "1 Mn at 2.61 Å and 8 La at 3.18 to 3.61 Å", "Ge2": "2 Mn at 2.63 Å (115° apart) and 7 La at 3.15 to 3.31 Å", "Ge3": "9 La at 3.16 to 3.86 Å"}, "lowest_mixture_of_other_formulas": [{"formula": "La4Ge3", "space_group": "I-43d", "share_of_atoms": 0.422, "formation_energy_eV_per_atom": -0.974, "structure_is_by_analogy": true}, {"formula": "La7Ge3", "space_group": "P6_3mc", "share_of_atoms": 0.349, "formation_energy_eV_per_atom": -0.696, "structure_is_from": "Alexandria"}, {"formula": "LaMn5", "space_group": "Amm2", "share_of_atoms": 0.229, "formation_energy_eV_per_atom": -0.022, "structure_is_by_analogy": true}], "energy_above_that_mixture_meV_per_atom": 35}, "notes_on_the_results": {"notes": ["DFT reaches this structure both by itself and after a learned potential has taken the relaxation's first steps. No distortion of lower symmetry was looked for, except any that an order of spins or orbitals brings, so the crystal may be unstable against one."]}, "run_times": {"relaxation_and_ground_state": ["The learned potential PET-OMat, first guess at the structure, which DFT may not use (21 atoms): 9 s on 4 vCPUs (AMD EPYC).", "r²SCAN single point, 28 runs (spin-polarised): from 24 s (21 atoms, 24 k-points) to 9.6 min (42 atoms, 48 k-points, light settings) on 16 vCPUs, summing to 56 min.", "r²SCAN relaxation, 6 runs (spin-polarised): from 64 s (21 atoms, 36 k-points, 5 steps) to 5.4 min (21 atoms, 80 k-points, 6 steps) on 16 vCPUs, summing to 18 min.", "r²SCAN single point with band energies (42 atoms, 96 k-points, bands at 86 k-points, spin-polarised): 8.9 min on 16 vCPUs (Intel Xeon).", "Together these used 22 vCPU-hours."]}}